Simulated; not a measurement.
{"formula": "LiCoF4", "space_group": "P2_1/c", "property": "relaxed structure and formation energy", "method": {"name": "r²SCAN+U (U = 2.3 eV on Co)", "program": "dft", "known_error": "On oxides and halides with a U in our tests, it missed measured formation enthalpies by 0.03 eV per atom and volumes by 1% on average. Its competing phases and elements may have used any of our builds. Put on one zero, their energies agreed within 0.13 meV per atom in nine of ten, but about one magnetic run in fifty ended in another state."}, "notes": ["A learned potential took the relaxation's first steps, and DFT finished it. No distortion of lower symmetry was looked for, except any that an order of spins or orbitals brings, so the crystal may be unstable against one.", "The hull is built from a list of measured and predicted phases of these elements, in the same method. Most of those were relaxed by a learned potential and then loosely by DFT, which in a few left the potential's cell as it was.", "The energies of the metals with a U, and of O₂, F₂ and Cl₂, each have a shift that is fitted to measured formation enthalpies.", "In our tests on fluorides of Cr and Co, the method favoured the metal's higher valence by about 0.2 eV per metal atom, which bears on the energy above the hull.", "A label such as F1 counts that element's sites, in the structure's order.", "The formation energy is relative to bcc Li, Co's fitted energy and F₂'s fitted energy.", "Its gap is called direct or indirect in the zone of the magnetic cell, which is twice as large as the crystal's primitive cell and folds its bands.", "In our tests on five chlorides and bromides, the gap in r²SCAN with a U was up to 1.5 eV too narrow. We have tested no fluoride, whose gap may be several eV too narrow.", "r²SCAN+U can choose the wrong magnetic order, or give one to a crystal that really has none."], "caution": "Some of these results are doubtful; see the notes after them.", "structure": {"cell": {"a": 5.431, "b": 4.653, "c": 5.567, "beta": 114.67}, "sites": [["Li", "2a", 0, 0, 0], ["Co", "2d", 0.5, 0, 0.5], ["F", "4e", 0.1739, 0.1853, 0.3678], ["F", "4e", 0.3541, 0.7078, 0.6607]], "relaxed_in": "r²SCAN+U (U = 2.3 eV on Co)", "before_relaxation": {"source": "a measured one from the Crystallography Open Database", "space_group": "P2_1/c", "cell": {"a": 5.43, "b": 4.646, "c": 5.537, "beta": 114.24}, "sites": [["Li", "2a", 0, 0, 0], ["Co", "2d", 0.5, 0, 0.5], ["F", "4e", 0.1751, 0.1844, 0.3761], ["F", "4e", 0.3532, 0.7076, 0.6668]]}}, "values": {"formation_energy_eV_per_atom": -2.518, "energy_above_hull_meV_per_atom": 0, "band_gap_eV": 2.78, "gap_is_direct": true, "least_direct_gap_eV": 2.78, "density_g_per_cm3": 3.68, "volume_Å3_per_atom": 10.65, "magnetic_order": "antiferromagnetic", "kind_of_order_is_decided_in_this_method": true, "net_moment_μB_per_formula_unit": 0.0, "dimensions_of_bonding": 3, "is_polar": false, "nearest_neighbours_Å": {"Co–F": 1.83, "Li–F": 2.0}, "neighbours": {"Li": "6 F (2 at 2.00, 2 at 2.04 and 2 at 2.05 Å) [LiF₆ octahedron, angles 79 to 101°]", "Co": "6 F (2 at 1.83 and 4 at 1.97 Å) [CoF₆ octahedron, angles 85 to 95°]", "F1": "1 Co at 1.83 Å and 2 Li at 2.04 and 2.05 Å", "F2": "2 Co at 1.97 Å and 1 Li at 2.00 Å"}, "shortest_distances_of_other_pairs_Å": {"Li–Co": 2.97, "Li–Li": 3.63, "Co–Co": 3.63}, "lowest_mixture_of_other_formulas": [{"formula": "Li2CoF5", "space_group": "C2/c", "share_of_atoms": 0.667, "formation_energy_eV_per_atom": -2.68, "structure_is_by_analogy": true}, {"formula": "CoF3", "space_group": "C2/c", "share_of_atoms": 0.333, "formation_energy_eV_per_atom": -2.131}], "energy_above_that_mixture_meV_per_atom": -21}, "measured": ["Measured at an unlisted temperature: a = 5.430 Å, b = 4.646 Å, c = 5.537 Å and β = 114.24° (Lacorre et al., Journal of Solid State Chemistry, 1989; COD 1000261). The relaxed volume is 0.4% larger. In the measured cell, the relaxed fractional coordinates put every atom within 0.05 Å of its measured place.", "The measured magnetic order is antiferromagnetic, at 2 K, by neutron diffraction, on a powder (Lacorre et al., Journal of Solid State Chemistry, 1989).", "The measured ordered moment of its Co atoms is 3.62 μB, at 2 K, by neutron diffraction, on a powder (Lacorre et al., Journal of Solid State Chemistry, 1989).", "The measured Néel temperature is 150 K, by neutron diffraction, on a powder (Lacorre et al., Journal of Solid State Chemistry, 1989).", "A real order can be non-collinear, or repeat over a longer distance than any of the few arrangements that are calculated.", "An ordered moment that is measured by neutrons includes the orbital part, and in an antiferromagnet is lowered by zero-point fluctuations of the spins, while a calculated one is the spin within a sphere.", "Measured: volume 10.61 Å³/atom (diffraction).", "Measured: volume 10.65 Å³/atom (diffraction)."], "notes_on_the_results": {"notes": ["Through its 6 F, Li shares edges with 2 Co, and corners with 4 Li (Li–F–Li 125°) and 4 Co. Through its 6 F, Co shares edges with 2 Li, and corners with 4 Li and 4 Co (Co–F–Co 134°).", "Another structure of this formula, in space group P2_1/c too but with its atoms arranged differently, lies 13 meV per atom above the crystal.", "Occupations of the d shells' natural orbitals, out of 1 for each spin, with U = 2.3 eV on Co: Co, majority 1.00 × 3, 0.99 × 2 and minority 1.00, 0.31, 0.17, 0.13, 0.11.", "The electrons with a U may settle in several states, and this is the lowest that a search found in this cell."]}, "run_times": {"relaxation_and_ground_state": ["r²SCAN+U single point, 18 runs: from 6 s (12 atoms, 72 k-points, light settings) to 25 s (24 atoms, 40 k-points, spin-polarised, light settings) on 4 vCPUs (AMD EPYC), summing to 4.8 min.", "r²SCAN+U single point, 4 runs (spin-polarised): from 5 s (24 atoms, 36 k-points, light settings) to 17 s (24 atoms, 150 k-points) on 16 vCPUs (AMD EPYC), summing to 46 s.", "r²SCAN+U search for the lowest filling of the orbitals, 3 runs (spin-polarised, light settings): from 13 s (24 atoms, 12 k-points) to 3.9 min (12 atoms, 24 k-points) on 4 vCPUs (AMD EPYC), summing to 4.6 min.", "r²SCAN+U relaxation, 3 runs (spin-polarised): from 13 s (12 atoms, 72 k-points, 6 steps) to 29 s (12 atoms, 150 k-points, 11 steps) on 16 vCPUs (AMD EPYC), summing to 58 s.", "r²SCAN+U single point with band energies, 2 runs (24 atoms, 150 k-points, spin-polarised): 24 s (bands at 39 k-points) and 32 s (bands at 93 k-points) on 16 vCPUs (AMD EPYC).", "Together these used 80 vCPU-minutes."]}}